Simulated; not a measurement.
{"material": "amorphous Al₇₁Ti₂₉ oxide", "nominal_atomic_percent": {"Al": 26.84, "O": 62.19, "Ti": 10.96}, "how_its_cells_were_made": "The learned potential PET-MAD-S 1.6 cooled 6 melts of about 100 atoms (starting temperature 3000 to 3600 K) at 65 to 79 K/ps, with its pressure corrected to DFT's, to 45% of their starting temperature, and then to 300 K in a few ps. VASP, in r²SCAN+rVV10 without spin, then relaxed each glass's atoms and volume at 0 K. Springs kept the hot anions from pairing. So fast a quench leaves more disorder than a real glass has, and the composition may really crystallise or unmix.", "cell": "Number 2 of 6. One cell's values scatter about the glass's.", "atoms_in_the_cell": {"Al": 28, "O": 64, "Ti": 11}, "structure": {"method": "A learned potential's quench, last relaxed in r²SCAN+rVV10 by our DFT code.", "cubic_cell_side_angstrom": 10.372, "positions_angstrom": {"Al": [[10.14, 2.83, 5.06], [7.9, 1.78, 3.88], [0.58, 4.15, 7.46], [9.64, 9.85, 9.33], [4.59, 4.24, 3.95], [8.98, 2.34, 8.96], [1.18, 0.89, 7.38], [2.53, 2.87, 5.93], [9.05, 10.29, 6.27], [3.1, 4.83, 8.55], [7.97, 4.74, 3.49], [6.49, 7.29, 9.9], [0.62, 4.0, 0.14], [2.58, 6.22, 5.28], [1.12, 7.32, 8.04], [7.36, 10.03, 1.34], [3.78, 3.39, 0.82], [3.71, 6.43, 0.9], [5.61, 2.29, 5.87], [6.1, 4.98, 1.65], [6.67, 0.56, 8.63], [4.81, 9.35, 0.67], [1.02, 5.93, 2.51], [2.06, 0.5, 0.15], [8.96, 6.25, 0.87], [4.2, 7.45, 8.37], [8.86, 5.63, 8.6], [2.64, 8.64, 2.43]], "O": [[9.83, 2.57, 0.16], [8.26, 6.75, 6.97], [3.36, 0.93, 3.44], [8.99, 1.39, 5.27], [7.87, 5.2, 1.78], [4.81, 6.09, 2.25], [6.0, 5.62, 10.35], [8.61, 6.05, 4.43], [8.86, 3.28, 3.8], [4.43, 3.4, 8.74], [10.02, 4.41, 5.82], [4.42, 7.67, 10.17], [8.04, 1.24, 2.22], [9.33, 3.81, 8.18], [8.23, 6.99, 9.81], [5.11, 0.02, 9.42], [2.94, 7.85, 4.35], [2.26, 7.02, 1.77], [3.35, 4.92, 0.09], [5.28, 9.25, 4.73], [1.49, 2.86, 4.43], [5.57, 3.39, 0.83], [3.61, 3.59, 2.62], [2.59, 2.07, 0.82], [4.58, 5.75, 7.7], [1.36, 9.49, 3.28], [7.13, 4.97, 8.34], [0.05, 5.95, 7.67], [9.85, 0.92, 8.21], [0.51, 10.07, 6.19], [4.19, 5.73, 4.76], [6.83, 7.52, 3.28], [10.19, 7.93, 4.65], [1.55, 3.9, 8.99], [8.15, 9.06, 5.26], [4.44, 8.71, 2.51], [2.24, 0.56, 8.8], [6.26, 4.28, 3.38], [6.06, 7.05, 5.7], [8.17, 0.14, 10.14], [2.56, 6.65, 8.69], [6.4, 3.87, 6.1], [0.82, 2.49, 6.7], [1.09, 4.33, 1.78], [2.35, 4.57, 6.68], [5.71, 0.3, 1.77], [5.56, 1.09, 7.17], [4.15, 3.03, 5.2], [2.89, 1.18, 6.55], [1.19, 5.75, 4.26], [7.19, 2.26, 9.0], [6.25, 1.46, 4.41], [6.07, 7.79, 8.22], [9.88, 6.87, 2.21], [0.36, 10.36, 0.31], [1.53, 7.3, 6.3], [6.51, 8.64, 0.64], [3.7, 8.91, 7.46], [3.0, 9.65, 0.9], [7.78, 9.92, 7.57], [0.54, 1.56, 2.52], [0.11, 8.57, 8.59], [8.67, 9.27, 2.29], [9.91, 5.31, 10.15]], "Ti": [[6.02, 3.81, 9.4], [5.11, 7.47, 3.92], [7.19, 8.16, 6.66], [1.35, 8.86, 4.93], [8.62, 7.98, 3.52], [9.7, 1.15, 1.38], [10.06, 6.2, 5.62], [2.26, 2.26, 2.87], [6.19, 5.49, 6.81], [5.01, 0.13, 3.48], [3.93, 0.24, 7.84]]}}, "density": {"method": "The volume that VASP's r²SCAN+rVV10 gave after the learned potential's quench.", "known_error": "It was 4% from the measured density (root mean square) in 45 oxide glasses and dense films.", "g_per_cm3": 3.43}, "thermal_conductivity": {"method": "Calculated by the harmonic theory of Allen and Feldman, in r²SCAN+rVV10 without spin, by our plane-wave PAW DFT code. That relaxed the cell's atoms again at its volume, to 0.003 eV/Å, and found its force constants by perturbation theory, at 500 eV and Γ. They were interpolated to 4×4×4 wavevectors, with the long-ranged forces of the Born charges. A mode's diffusivity sums its couplings to the others by the heat flux, and we gave that sum's delta function a Gaussian's standard deviation of 1.4 meV, which is four spacings of the lower half of the modes. The modes have Bose–Einstein statistics, and the structure is frozen at every temperature. Anharmonicity, the long free paths of sound waves, any electrons' heat and a film's interfaces are left out.", "known_error": "It usually reads low, and it failed its check on films. For about 55 bulk oxide glasses at room temperature, it gave a median 0.8 of the measured value, and 0.65 to 1.1 for eight in ten. About a quarter of those were measured as diffusivities, which we multiplied by our own heat capacities. For 19 oxide and nitride films the median was 0.8 too, but that range was 0.5 to 1.6, and it predicted the changes between one laboratory's films no better than assuming none. In–Zn and In–Ga–Zn oxides read 0.45 to 0.75, and no oxide of Hf or Zr could be checked. Other temperatures are nearly unchecked, and the cold values can be much lower still, as Si₃N₄'s was at 100 K.", "at_300_k_w_per_m_k": 1.38, "along_x_y_and_z_at_300_k_w_per_m_k": [1.56, 1.26, 1.33], "by_temperature_w_per_m_k": {"100 K": 0.54, "150 K": 0.849, "200 K": 1.08, "250 K": 1.26, "300 K": 1.38, "400 K": 1.55, "500 K": 1.64, "600 K": 1.7}}, "dielectric_response": {"method": "Perturbation theory in r²SCAN+rVV10 by our DFT code, on a shifted 2×2×2 mesh, with the ions' part from the harmonic modes at Γ. One soft mode can dominate that part in a cell.", "known_error": "These weren't themselves checked against measurements. In 356 oxide cells both constants were a median 2% above those of a method in VASP, whose static constant erred by about 25% against measured oxides. That one was 1.6 to 1.8 times too high for five of nine films with much La or Zr, and only 0.4 to 0.6 of the four highest measured constants, those of Nb₂O₅, SrTa₂O₆, LaLuO₃ and a bismuth borate.", "electronic_dielectric_constant": 3.59, "static_dielectric_constant": 14.7, "mean_born_charges_e": {"Al": 2.94, "O": -2.05, "Ti": 4.43}}, "run_times": ["r²SCAN+rVV10 relaxation, perturbation theory with a field and Allen–Feldman sums in our DFT code (103 atoms): 537 s on 16 vCPUs (AMD EPYC)."]}